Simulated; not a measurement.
{"defect": "N in place of O", "place": "4.9 Å from the electrode's outer plane at interface 1, in the amorphous HfO₂", "stack": "amorphous HfO₂ between Ru(0001) electrodes", "series": ["N in place of O, in a stack of amorphous HfO₂ between Ru(0001) electrodes, by its depth"], "model": "The clean cell has 204 atoms and an area of 95 Å², with sides of 9.8 and 9.8 Å. It repeats the electrode and the oxide with no vacuum, so it's a shorted capacitor with two interfaces, whose outer planes of metal are 19.0 Å apart. The electrode is 5 atomic planes of hcp Ru(0001). It has r²SCAN's lattice. The oxide has its exact formula, with no further oxygen for the electrode. So thin a glass lies partly in layers along the electrodes. The learned potential PET-MAD melted the oxide and cooled it over 19 ps to its bulk's density, with springs that kept the electrode whole and the layers from mixing. r²SCAN took the lowest of 2 such stacks, tried 14 local disturbances on it (none of the last round lowered it by over 0.06 eV), and relaxed its atoms and period. It is one model, and a real interface has many structures. A barrier comes from a straight line through the oxide's inner potentials, extended towards the metal, though in a glass they can bend. ", "method": "Plane-wave PAW DFT, with waves that fade out about a cutoff of 510 eV and end at 561, a shifted 2×2×1 k-mesh and 0.2 eV of Gaussian smearing, extrapolated to none. The meta-GGA r²SCAN and the screened hybrid HSE06 each relaxed all the atoms, and the meta-GGA LAK is a single point on r²SCAN's structures. Each functional's last run had a search for lower electronic states, and a free spin unless a note says otherwise. A hybrid gives the oxide the widest gap of these, and is the least suited to the metal. The learned potential PET-MAD relaxed 14 starts at this site. r²SCAN relaxed 3 of the resulting forms, and then the lowest with its ions moved as for a higher and a lower charge. HSE06 began from r²SCAN's lowest, from any near rival of another charge, and with those moves if a level lay near the Fermi level. Before r²SCAN's lowest form was chosen, another learned potential relaxed 64 distortions of the best so far, and r²SCAN relaxed 1 of the new forms that it gave. The lattice is the clean stack's. Every formation energy includes r²SCAN's step to a 4×4×1 mesh, which is −0.04 eV. The oxide's band edges are its bulk's in the same functional, lined up by the potential at its inner atoms. A glass's lie in the tails of its bands. The cell is neutral, so any charge on the defect comes from the electrodes, whose Fermi level sets it. Every value is for this cell's 10.5 × 10¹³ defects per cm², with no correction to a lone defect. Inside the oxide that density favours smaller charges, lowers a positive defect's levels and raises a negative one's. No value has vibrations or temperature.", "known_errors": "Against 10 measured barriers for electrons, in stacks with stoichiometric interfaces, HSE06 was 1.34 eV off on average (42% of their size), mostly too low. That failed our check, as it did no better between like cases than predicting no change. Against 8 measured barriers for electrons, in stacks with oxidised interfaces, HSE06 was 0.80 eV off on average (25% of their size), mostly too low. That failed our check, as it did no better between like cases than predicting no change. A defect's shift of the barrier had the measured sign in 9 of 9 cases in HSE06, as a median over sites, though 7 of those medians were under 0.1 eV. No formation energy or size of a shift was checked. Where this model's barriers differ from a real gate's, a defect inside the oxide can take another charge there, and its energy differs by about its charge times that. In r²SCAN, doubling the cell's area (at one k-point) lowered the formation energies of charged defects inside the oxide by 0.07 to 0.21 eV in HfO₂ (four cases, averaging 3.5% of their mean size) and by 0.4 to 0.5 eV in SiO₂ (three, 23%). It moved two in amorphous Al₂O₃ by −0.1 and +0.7 eV, the second of which had rebuilt the small cell's glass, and two at an interface by up to 0.06 eV. A harder search, from other random starts, agreed within 0.02 eV in 22 of 23 sampled cases, and lowered one O vacancy in a glass by 1.4 eV (23%). Both used only PET-MAD. Further starts from another learned potential lowered 5 of 50 cases by over 0.1 eV, by a median of 0.4 eV (19%) and up to 4.8, and the method says whether this case had those. No search annealed, so a lower form can still be missed, above all in a glass.", "notes": ["In HSE06 the bonding also changed over 5 Å from the defect (O131–Hf193 and O97–Hf193), which is particular to this model, and the bands' shifts include that dipole.", "With a free spin HSE06 makes a false magnet of this electrode (0.26 μB on its average atom), so its values here have no spin.", "In LAK the spins of far atoms differ from the clean stack's, which adds noise to that energy."], "conventions": "A formation energy exchanges atoms with N₂ molecules and O₂ molecules. Edges and peaks count from the Fermi level, and the near atoms' places from the defect, with z rising through the oxide from interface 1 to 2. The barrier runs from the Fermi level to the oxide's conduction edge, and HSE06's is for its own relaxed stack. The bands' shift fades towards a far electrode because the two are shorted. A peak is one in the density of Kohn–Sham states on the oxide's atoms near the defect, between −5 and +2.8 eV, and isn't a charge transition level. An orbital of both spins that lay wholly on those atoms would count as two states. The defect's charge state counts from the clean site, and is inferred from the count of electrons, the spin and the electrode's gain of Bader electrons, where those agree. Other charge states are given if they were found within 0.7 eV in r²SCAN, or 0.35 in HSE06. The electrode's gain is a tenth to four fifths of the charge, since the oxide's polarisation offsets part of it, and its outer layer can take part.", "the_site_in_the_clean_stack_in_r²SCAN": [{"atom": "O201", "bonds_angstrom": ["Hf 2.05", "Hf 2.11", "Hf 2.13"], "bader_charge": -1.36}], "formation_energy_eV": {"HSE06": 3.67, "LAK": 3.85, "r²SCAN": 3.76}, "inferred_charge_state": {"HSE06": "−1", "LAK": "−1", "r²SCAN": "−1"}, "electron_barrier_of_the_clean_interface_eV": {"HSE06": 2.27, "LAK": 1.93, "r²SCAN": 1.87}, "agreement_of_the_functionals": {"formation_energy": "the same sign in all, with a spread of 0.18 eV, or 5% of its mean size"}, "relaxed_structure": {"HSE06": {"bonds_angstrom": {"N205": {"Hf124": 1.99, "Hf77": 2.0, "Hf144": 2.08}}, "new_bonds_between_host_atoms_angstrom": {"Ru64–O114": 2.16, "O116–Hf124": 2.45, "Hf124–O204": 2.06, "O131–Hf193": 2.55}, "broken_bonds_angstrom": {"Hf85–O177": 3.04, "O88–Hf124": 3.82, "O97–Hf193": 3.01, "O112–Hf124": 3.43}, "largest_move_of_a_host_atom_angstrom": {"within 5 Å": 1.21, "beyond": 0.36}, "near_atoms_angstrom": {"N205": [0.0, 0.0, 0.0], "Hf124": [-1.43, -0.38, 1.33], "Hf77": [0.6, 0.15, -1.9], "Hf144": [1.45, 0.99, 1.12], "O165": [1.98, 1.26, -0.94], "O99": [0.6, -0.21, 2.76], "O104": [-1.95, -2.07, 0.34], "O116": [-0.87, 1.88, 2.09], "O122": [0.07, -1.72, -2.42], "O147": [0.04, 3.0, -0.16], "O204": [-2.8, 0.96, 0.56], "O158": [2.95, -0.32, 0.8], "O183": [-0.28, 1.65, -2.96], "Hf98": [-1.38, -2.88, -1.53], "Hf94": [-1.93, 2.94, 0.59], "O88": [1.2, -3.14, 1.26], "O184": [-1.92, -0.3, 3.3]}}, "r²SCAN": {"bonds_angstrom": {"N205": {"Hf77": 2.02, "Hf124": 2.03, "Hf144": 2.09}}, "new_bonds_between_host_atoms_angstrom": {"Ru64–O114": 2.23}, "largest_move_of_a_host_atom_angstrom": {"within 5 Å": 0.43, "beyond": 0.16}}}, "other_minima_without_the_electronic_search": {"HSE06": [{"eV_higher": 0.44, "bonded_to": "three Hf"}], "r²SCAN": [{"eV_higher": 0.05, "bonded_to": "three Hf"}, {"eV_higher": 0.4, "bonded_to": "three Hf"}, {"eV_higher": 2.4, "bonded_to": "three Hf and one O"}]}, "electrons": {"HSE06": {"oxide_edges_nearest_the_defect_in_the_clean_stack_eV": {"valence": -3.22, "conduction": 2.33}, "those_edges_as_the_layer_of_defects_shifts_them_eV": {"valence": -3.15, "conduction": 2.4}, "peaks_that_it_adds_in_that_gap": [{"eV": -2.79, "state": "filled", "states_on_the_near_atoms": 3.0, "mostly_on": ["N205"]}], "bader_electrons_gained_by_the_electrode": -0.4, "bader_charges": {"N205": -1.73, "Hf124": 2.68, "Hf77": 2.6, "Hf144": 2.71}, "their_changes_from_the_clean_stack": {"Hf124": -0.09, "Hf77": -0.07, "Hf144": -0.06}, "shift_of_the_oxide's_bands_eV_by_distance_from_that_interface": {"4 Å": 0.06, "8 Å": 0.2, "11 Å": 0.13, "13 Å": 0.13, "15 Å": 0.06}}, "LAK": {"oxide_edges_nearest_the_defect_in_the_clean_stack_eV": {"valence": -2.6, "conduction": 1.99}, "those_edges_as_the_layer_of_defects_shifts_them_eV": {"valence": -2.49, "conduction": 2.09}, "peaks_that_it_adds_in_that_gap": [{"eV": -2.17, "state": "filled", "states_on_the_near_atoms": 3.0, "mostly_on": ["N205"]}], "bader_electrons_gained_by_the_electrode": -0.41, "bader_charges": {"N205": -1.74, "Hf77": 2.6, "Hf124": 2.7, "Hf144": 2.72}, "their_changes_from_the_clean_stack": {"Hf77": -0.06, "Hf124": -0.06, "Hf144": -0.06}, "spin_on_the_near_atoms_muB": 0.0, "shift_of_the_oxide's_bands_eV_by_distance_from_that_interface": {"4 Å": 0.1, "8 Å": 0.16, "11 Å": 0.14, "13 Å": 0.11, "15 Å": 0.05}}, "r²SCAN": {"oxide_edges_nearest_the_defect_in_the_clean_stack_eV": {"valence": -2.52, "conduction": 1.92}, "those_edges_as_the_layer_of_defects_shifts_them_eV": {"valence": -2.42, "conduction": 2.02}, "peaks_that_it_adds_in_that_gap": [{"eV": -2.12, "state": "filled", "states_on_the_near_atoms": 2.9, "mostly_on": ["N205"]}], "bader_electrons_gained_by_the_electrode": -0.39, "bader_charges": {"N205": -1.7, "Hf77": 2.56, "Hf124": 2.65, "Hf144": 2.67}, "their_changes_from_the_clean_stack": {"Hf77": -0.07, "Hf124": -0.06, "Hf144": -0.06}, "spin_on_the_near_atoms_muB": 0.0, "shift_of_the_oxide's_bands_eV_by_distance_from_that_interface": {"4 Å": 0.09, "8 Å": 0.15, "11 Å": 0.13, "13 Å": 0.1, "15 Å": 0.04}}}, "run_times": ["search of the defect's forms with the learned potential PET-MAD (204 atoms): 217 s on 16 vCPUs (AMD EPYC).", "relaxation with r²SCAN, 7 runs (204 atoms): 102 to 1,326 s each on 16 vCPUs (AMD EPYC, AMD EPYC 9755, AMD EPYC 9R45, Intel Xeon, Intel Xeon 6975P-C).", "single point with r²SCAN, 6 runs (204 atoms): 404 to 2,478 s each on 16 vCPUs (AMD EPYC, AMD EPYC 9755, Intel Xeon, Intel Xeon 6975P-C).", "relaxations with a learned potential, and not DFT (204 atoms): 7 s on one shared H100.", "single point with HSE06, 3 runs (204 atoms): 61 to 1,235 s each on one H200.", "relaxation with HSE06 (204 atoms): 37 s on one H100.", "relaxation with HSE06, 4 runs (204 atoms): 981 to 1,133 s each on 32 vCPUs (AMD EPYC, Intel Xeon).", "single point with HSE06, 2 runs (204 atoms): 1,824 to 2,917 s each on 32 vCPUs (Intel Xeon).", "single point with LAK, 4 runs (204 atoms): 3,290 to 11,843 s each on 16 vCPUs (AMD EPYC, Intel Xeon)."]}